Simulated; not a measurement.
{"formula": "SrPd4In", "space_group": "F-43m", "property": "optical response and colour of a metal", "method": {"name": "r²SCAN", "program": "dft", "known_error": "In our tests on 21 metals, its reflectance near 633 nm missed the measured one by 4 percentage points in the median, but by 19 to 28 in copper, TiN and AuAl₂, and in an earlier test by 38 in VN."}, "notes": ["The spectrum is that of independent particles, without local fields or spin–orbit coupling. The free electrons' damping isn't calculated, but taken as 0.1 eV. The transitions between bands are smeared by 0.1 eV, and their lifetimes, which would smooth peaks and dips, are left out.", "A reflectance is a flat surface's at normal incidence, and the colour is that of its mirror reflection in daylight. They and ε are means over polarisations. The film is free-standing and has that mean ε, and the sunlight is AM1.5G. The sphere is far smaller than the wavelength, and a value for a range is a mean over photon energy. The dip is the lowest clear local minimum from 390 to 750 nm, and its place is only rough.", "The lowest plasmon is taken as the first energy at which ε₁ rises through zero with an ε₂ under 2, or under 5 if that zero is sharp. The strongest peak of energy loss can lie far higher. Over 8 eV ε₁ often grazes zero, so the plasmon can be many eV wide, and another zero could have counted. Its energy hasn't been tested against measurement."], "values": {"unscreened_plasma_energy_of_free_electrons_eV": 3.91, "lowest_plasmon_eV": 8.98, "interband_onset_eV": null, "reflectance_percent": {"450 nm": 64, "550 nm": 61, "633 nm": 63, "650 nm": 64}, "permittivity_at_633_nm": {"ε1": -8.2, "ε2": 21}, "dip_in_reflectance": {"wavelength_nm": 560, "reflectance_percent": 61}, "interband_ε2": {"0.5 eV": 18, "0.75 eV": 34, "1 eV": 57, "1.25 eV": 41, "1.5 eV": 30, "2 eV": 21, "3 eV": 7.8, "5 eV": 6.0}, "plasmonic_quality_−ε1/ε2_at_633_nm": 0.38, "colour_CIELAB": {"L*": 83, "a*": -1, "b*": -1, "C*": 1}, "sunlight_absorbed_by_an_opaque_piece_percent": 37, "daylight_through_a_10_nm_film_percent": 22, "absorption_of_a_small_sphere_in_water_um2_per_um3": {"400 to 700 nm": 19, "700 to 1350 nm": 4.0}, "mean_interband_ε2_from_800_to_2500_nm": 38}, "structure": {"cell": {"a": 7.674}, "sites": [["Sr", "4a", 0, 0, 0], ["Pd", "16e", 0.6242, 0.6242, 0.6242], ["In", "4c", 0.25, 0.25, 0.25]], "relaxed_in": "r²SCAN", "starting_structure": "a calculated one from the Alexandria database"}, "ground_state": {"method": "r²SCAN", "program": "dft", "energy_above_hull_meV_per_atom": 88, "magnetic_order": "none"}, "notes_on_the_results": {"notes": ["The mean ε₁ first rises through zero at 0.60 eV, but with an ε₂ of 22 that is too damped to count as a plasmon. The lowest zero that is sharp, or has little loss, is the plasmon at 8.98 eV.", "Up to 8 eV, the mean ε₂ of the transitions between bands has local peaks of 57 at 1.0 eV, 6.8 at 5.4 eV and 5.4 at 6.7 eV. It is already over 1 at 0.3 eV, the lowest energy that is looked at, so no onset is given. A clear window, in which it stays under 1 just above the plasmon, is looked for only where the plasmon lies under 5 eV.", "The absorption of a small sphere of it in water has no strong, clear peak between 0.5 and 5 eV, but rises to 65 μm² per μm³ by 5 eV. The sphere's plasmon needs ε₁ near −3.5 and a small ε₂."]}, "run_times": {"this_property": ["r²SCAN single point with independent-particle optics (6 atoms, 8×8×8 k-mesh, 108 bands, k·p interpolation between the k-points): 22 s on 4 vCPUs (AMD EPYC)."]}}